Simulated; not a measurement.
{"formula": "BaYAuTe3", "space_group": "Cmcm", "property": "lattice thermal conductivity", "of": {"temperature_K": 300}, "method": {"name": "harmonic phonons by finite displacements in r²SCAN+rVV10", "program": "Our DFT code for the forces and phonopy 4.13 for the interpolation, with our own scripts for the force constants and sums", "known_error": "In our tests of r²SCAN, 11 of 136 crystals with a measured structure had an imaginary mode, and in 7 crystals whose lowest mode was at 20i to 73i cm⁻¹, VASP's lay within 9 cm⁻¹ of it."}, "notes": ["Wavevectors q are in the reciprocal axes of the conventional cell. After ≡ comes the shortest equivalent one.", "The values leave out spin–orbit coupling.", "The remaining notes are on the crystal's structure and ground state.", "Without spin–orbit coupling, a narrow gap in r²SCAN+rVV10 of a compound of Sb, Te, Hg or Tl can be too wide as well as too narrow.", "With spin–orbit coupling a gap in r²SCAN+rVV10 is usually too narrow, so it needn't be nearer the real one than the gap without."], "values": {"conductivity_W_per_m_K": null}, "structure": {"cell": {"a": 4.456, "b": 14.927, "c": 11.406}, "sites": [["Ba", "4c", 0, 0.2424, 0.25], ["Y", "4a", 0, 0, 0], ["Au", "4c", 0, 0.5359, 0.25], ["Te", "4c", 0, 0.9213, 0.25], ["Te", "8f", 0, 0.3597, 0.5506]], "relaxed_in": "r²SCAN+rVV10", "starting_structure": "a calculated one from the Alexandria database"}, "ground_state": {"method": "r²SCAN+rVV10", "program": "our DFT code", "energy_above_hull_meV_per_atom": 0, "magnetic_order": "none"}, "notes_on_the_results": {"notes": ["No conductivity was calculated, since the Boltzmann equation needs every phonon to be real.", "There are imaginary modes at 3 of the 6 wavevectors that were calculated. The lowest calculated mode is 21i cm⁻¹ at the zone-boundary point q = (1, 0, 0) ≡ (0, 1, 0). It has 61% of its kinetic energy on Au and 25% on Te, and moves the atoms mostly along a. Au moves furthest. So the crystal would probably distort at 0 K, unless zero-point motion prevents it. Heat can make such a structure stable, which harmonic phonons can't show."]}, "run_times": {"this_property": ["Our DFT code, r²SCAN+rVV10 single point, 56 runs: from 14 s (12 atoms, 192 k-points) to 2.1 min (24 atoms, 96 k-points) on 16 vCPUs, summing to 54 min.", "Our DFT code, r²SCAN DFPT permittivity and Born charges with their ground state (12 atoms, 81 k-points, further k-points of its own for the field's response): 64 s on 16 vCPUs (AMD EPYC).", "phonopy, phonon spectrum and thermal properties from given force constants (12 atoms): 5 s on 4 vCPUs (Intel Xeon).", "phonopy, phonon density of states from given force constants (12 atoms): 2 s on 4 vCPUs (Intel Xeon).", "Together these used 15 vCPU-hours."]}}